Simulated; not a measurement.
{"defect": "a vacancy of P", "place": "4.9 Å into the InP from interface 2, the lower cation-terminated (001) face of InP under HfO₂", "stack": "HfO₂ on In-terminated InP(001)", "series": ["the P vacancy in a stack of HfO₂ on In-terminated InP(001), by its depth at interface 2, the lower cation-terminated (001) face of InP under HfO₂"], "model": "The clean cell has 221 atoms and is 11.8 × 11.8 Å in the plane. It repeats 16 Å of InP and 12 Å of amorphous HfO₂, with no vacuum. The cell is a periodic stack of 16 Å of InP(001), at its own r²SCAN lattice in the plane, and 12 Å of amorphous HfO₂, of about 9.7 g/cm³. The channel's two faces have 36 In–O and 2 In–H bonds. Two of the crystal's own bonds beside them have opened. The film has just enough oxygen to close every shell. The learned potentials NEP89 and PET-MAD melted the film and cooled it over about 160 ps, with restraints that kept the faces' chosen bonds, the layers and a small dipole, and kept it from crystallising. It was chosen from several such quenches for a clean gap and a weak field in the channel, in r²SCAN. r²SCAN made and undid 24 defects in it, to let it settle, and relaxed its atoms and its period. A real interface has many local structures, and this is only one model.", "method": "Plane-wave PAW DFT in our DFT code, with waves that fade out about a cutoff of 510 eV and end at 561, the one k-point (¼, ¼, ¼) and 0.01 eV of Gaussian smearing. The meta-GGA r²SCAN and the screened hybrid HSE06 each relaxed all the atoms, at a fixed lattice. The learned potential PET-MAD, which knows no charge, relaxed 70 starts near this site and proposed 24 forms. Rough neutral single points, and then the relaxed states' orbitals, suggested which charges could be stable with the Fermi level between about -0.2 and 1.6 eV on HSE06's scale below. No charge past ±4 was tried, nor past ±2 in a cell that differs from the clean one only by an O atom or an added H. r²SCAN relaxed the likeliest forms, and some that were built by rule, with the charge +3, +2, +1, 0, −1, −2, −3 or −4. In each charge that it held, it also relaxed any new form among the lowest two that another learned potential found from those forms and 32 or more distortions. That search had two rounds, whose starts and forms are counted together, repeats included. The second had more and other distortions, and handed up to twice as many forms to r²SCAN. HSE06 relaxed the lowest of them and further starts, with the charge +2, +1, 0, −1, −2 or −3. Each charge's lowest state was then solved again, in every functional, with a free spin and a search for lower electronic states. A charge counts only if it stays at the defect. Its periodic images are removed by this study's own solution of Komsa and Pasquarello's model, with a Gaussian charge and a fitted dipole between layers of calculated permittivity, lined up at the far atoms. As a check, HSE06 relaxed each state again in a cell of twice the area, without that search. A layer's band edges are calculated apart, in the same functional on a k-mesh, and lined up by the potential at its inner atoms. They are the bulk material's, and lack a thin layer's confinement, though a monolayer's are those of the lone sheet. A crystal's have r²SCAN's shift from spin–orbit coupling, which nothing else has, and a glass's lie in the tails of its bands. No energy has vibrations or temperature.", "known_errors": "Against 10 measured levels of dangling bonds at Si and SiC under SiO₂, HSE06 was 0.58 eV off on average (28% of the gap). That failed our check, as it did no better between like cases than predicting no change. On Si its +1/0 levels were on average 0.31 eV too low (28%), and its 0/−1 levels 0.13 eV too high (12%). On SiC those of a C adatom over a second-layer C, which may not be the measured centre, were 2.01 eV too high (62%). Against 46 measured levels of main-group defects in bulk crystals, placed in the middle of such stacks' channels, HSE06 gave a value for 43, and was 0.13 eV off on average (7% of the gap). That missed our marks, but beat predicting no change between like cases. Against 24 measured levels of transition metals placed likewise, HSE06 was 0.18 eV off on average (13% of the gap). That passed our check. Against 9 measured levels in insulators, which are less surely assigned, HSE06 gave a value for 7, and was 0.54 eV off on average (8% of the insulator's calculated gap), mostly too low. That missed our marks, but beat predicting no change between like cases. Against 36 measured valence offsets at insulators, HSE06 was 0.73 eV off on average (36% of their size), mostly too low. That missed our marks, but beat predicting no change between like cases. HSE06's isotropic hyperfine couplings were a median of 22% from 9 measured ones. That missed our marks, but beat predicting no change between like cases. This stack's HSE06 barrier for holes from InP into amorphous HfO₂, as a mean over its interfaces, is 0.15 eV (8%) under one laboratory's measurement. This stack's HSE06 barrier for electrons from the valence edge of InP into amorphous HfO₂, as a mean over its interfaces, is 0.01 eV (0%) over one laboratory's measurement. A 4×4 k-mesh moved r²SCAN's formation energies of seven defects by up to 0.03 eV (about 1%) in a stack on Si that is 12 Å wide, and a Si vacancy's by 0.18 eV (about 5%) in one of 11 Å. The search for forms had one round unless the method says two, and it can miss a lower one, above all in a glass. After one round, a harder search put some charge over 0.1 eV lower in r²SCAN in 18 of 70 random defects, by 0.55 eV on average (19% of those formation energies) and up to 1.3. After two, a third round did so in 8 of 50 others, by 0.47 eV on average (23% of those formation energies) and up to 1.0. A state with fewer than two unpaired electrons had our DFT code's light search for lower electronic states, and its standard one lowered none of 180 such states. In 139 defects, VASP's r²SCAN levels on the same structures differed by 0.02 eV on average (0.8% of the first layer's HSE06 gap).", "notes": ["At a level outside the gap of InP, one of the two charges would in time give its carrier to those bands. It stays at the defect here, since this thin cell's gap is wider or its own atoms hold it."], "conventions": "Edges, levels and orbitals count from each functional's own valence edge of InP, where that layer comes nearest to the defect. A formation energy has the Fermi level there, and exchanges atoms with black P. A solid element has its r²SCAN structure, a dense k-mesh, and no spin unless it's Cr, Mn, Fe, Co or Ni. Atoms keep their numbers in the clean stack. The near atoms' places count from the defect's centre, with z across the layers. Each is at its periodic image nearest that, so a bond may cross the cell's edge. An IAO charge is an atom's charge in our DFT code's intrinsic atomic orbitals. A distortion includes any shift of whole layers against each other, which so small a cell can exaggerate.", "the_site_in_the_clean_stack_in_HSE06": {"atoms": [{"atom": "P31", "bonds_angstrom": ["In 2.557", "In 2.572", "In 2.582", "In 2.585"], "bond_angles_degrees": [105.2, 105.5, 109.1, 111.0, 113.0, 113.2], "iao_charge": -0.32}], "distances_between_its_neighbours_angstrom": [4.08, 4.1, 4.19, 4.23, 4.3, 4.31]}, "band_edges_eV": {"HSE06": {"InP": {"valence": 0.0, "conduction": 1.32}, "amorphous HfO₂": {"valence": -1.52, "conduction": 4.03}}, "HISS": {"InP": {"valence": 0.0, "conduction": 1.7}, "amorphous HfO₂": {"valence": -1.9, "conduction": 4.45}}, "TASK": {"InP": {"valence": 0.0, "conduction": 1.78}, "amorphous HfO₂": {"valence": -1.11, "conduction": 4.2}}, "r²SCAN": {"InP": {"valence": 0.0, "conduction": 1.0}, "amorphous HfO₂": {"valence": -1.08, "conduction": 3.36}}, "G₀W₀ from HSE06, in the bulk crystal, on HSE06's scale, with no like correction to the defect's levels": {"known_error": "G₀W₀'s edges aren't shown to be better than the hybrids'. It has no vertex terms or vibrations, its gap of Si is 1.41 eV, or 26% over the 1.12 measured at room temperature, and a start from r²SCAN made seven crystals' gaps 6 to 15% narrower.", "InP": {"valence": -0.57, "conduction": 0.9}}}, "lowest held charges as the Fermi level rises through the gap of InP": {"HSE06": ["+1", "−1"], "HISS": ["+1", "−1"], "TASK": ["+1", "−1", "−2"], "r²SCAN": ["+1", "−1"]}, "charge_transition_levels": [{"charges": "+1/0", "eV": {"HSE06": 1.05, "HISS": 1.33, "TASK": 0.83, "r²SCAN": 0.71}, "against InP": {"in the gap": ["HSE06", "HISS", "TASK", "r²SCAN"]}, "in_HSE06": {"both_charges_can_be_the_lowest": false, "mass_weighted_distortion_angstrom_root_u": 8.5, "from the edges of InP, eV": {"over_valence": 1.05, "under_conduction": 0.27}, "from the edges of amorphous HfO₂, eV": {"over_valence": 2.58, "under_conduction": 2.98}, "at the fixed atoms of charge +1": {"vertical_level_eV": 1.51, "relaxation_energy_eV": 0.45}, "at the fixed atoms of charge 0": {"vertical_level_eV": 0.5, "relaxation_energy_eV": 0.55}, "eV in a cell of twice the area": 1.07}}, {"charges": "+1/−1", "eV": {"HSE06": 0.89, "HISS": 1.15, "TASK": 0.68, "r²SCAN": 0.58}, "against InP": {"in the gap": ["HSE06", "HISS", "TASK", "r²SCAN"]}, "in_HSE06": {"both_charges_can_be_the_lowest": true, "mass_weighted_distortion_angstrom_root_u": 15.1, "note": "The two charges differ in their bonds, so the distortion and any relaxation energy include that rebonding, which may have a barrier.", "from the edges of InP, eV": {"over_valence": 0.89, "under_conduction": 0.43}, "from the edges of amorphous HfO₂, eV": {"over_valence": 2.41, "under_conduction": 3.14}, "eV in a cell of twice the area": 0.89}}, {"charges": "0/−1", "eV": {"HSE06": 0.72, "HISS": 0.98, "TASK": 0.52, "r²SCAN": 0.46}, "against InP": {"in the gap": ["HSE06", "HISS", "TASK", "r²SCAN"]}, "in_HSE06": {"both_charges_can_be_the_lowest": false, "mass_weighted_distortion_angstrom_root_u": 7.3, "note": "The two charges differ in their bonds, so the distortion and any relaxation energy include that rebonding, which may have a barrier.", "from the edges of InP, eV": {"over_valence": 0.72, "under_conduction": 0.6}, "from the edges of amorphous HfO₂, eV": {"over_valence": 2.25, "under_conduction": 3.31}, "at the fixed atoms of charge 0": {"vertical_level_eV": 1.27, "relaxation_energy_eV": 0.55}, "at the fixed atoms of charge −1": {"vertical_level_eV": 0.31, "relaxation_energy_eV": 0.41}, "eV in a cell of twice the area": 0.7}}, {"charges": "−1/−2", "eV": {"HSE06": 1.66, "HISS": 1.97, "TASK": 1.7, "r²SCAN": 1.35}, "against InP": {"over the conduction edge": ["HSE06", "HISS", "r²SCAN"], "in the gap": ["TASK"]}, "in_HSE06": {"both_charges_can_be_the_lowest": true, "from the edges of InP, eV": {"over_valence": 1.66, "under_conduction": -0.34}, "from the edges of amorphous HfO₂, eV": {"over_valence": 3.18, "under_conduction": 2.37}, "at the fixed atoms of charge −1": {"vertical_level_eV": 1.89, "relaxation_energy_eV": 0.23}, "at the fixed atoms of charge −2": {"vertical_level_eV": 1.44, "relaxation_energy_eV": 0.22}, "eV in a cell of twice the area": 1.78}}], "U = E(q+1) + E(q−1) − 2E(q), in eV, by q": {"0": {"HSE06": -0.33, "HISS": -0.34, "TASK": -0.32, "r²SCAN": -0.25}, "−1": {"HSE06": 0.94, "HISS": 0.99, "TASK": 1.18, "r²SCAN": 0.89}, "−2": {"r²SCAN": 0.1}}, "charge_states": [{"charge": "+1", "formation_energy_eV": {"HSE06": 1.92, "HISS": 2.04, "r²SCAN": 2.19}, "in_HSE06": {"net_spin_moment_mu_B": 0, "atoms": [{"atom": "In24", "bonds_angstrom": {"P15": 2.576, "P16": 2.644, "P32": 2.792, "In23": 3.151}, "bond_angles_degrees": [97.5, 98.8, 98.8, 100.4, 113.6, 147.3], "iao_charge": 0.2, "iao_charge_in_the_clean_stack": 0.35}, {"atom": "In40", "bonds_angstrom": {"P30": 2.483, "P48": 2.486, "P45": 2.504}, "bond_angles_degrees": [117.1, 117.2, 118.3], "iao_charge": 0.41, "iao_charge_in_the_clean_stack": 0.32}, {"atom": "In39", "bonds_angstrom": {"P28": 2.489, "P47": 2.491, "P44": 2.495}, "bond_angles_degrees": [117.1, 117.2, 118.8], "iao_charge": 0.42, "iao_charge_in_the_clean_stack": 0.33}, {"atom": "In23", "bonds_angstrom": {"P12": 2.627, "P13": 2.66, "P26": 2.757, "In24": 3.151}, "bond_angles_degrees": [97.2, 101.0, 101.9, 102.8, 111.8, 141.1], "iao_charge": 0.2, "iao_charge_in_the_clean_stack": 0.35}], "distances_across_the_defect_angstrom": {"In24–In23": 3.15, "In24–In40": 4.47, "In24–In39": 4.52, "In40–In23": 4.54, "In39–In23": 4.66, "In40–In39": 4.93}, "new_bonds_angstrom": {"In23–In24": 3.15}, "largest_move_of_a_host_atom_angstrom": {"within 5 Å": 0.56, "beyond": 0.12}, "localised_orbitals": [{"eV": -0.47, "spin": "both", "filling": 1.0, "share_on_the_near_atoms": 0.58, "largest_shares": {"In23": 0.11, "In24": 0.11, "P15": 0.09, "P9": 0.06}}, {"eV": 1.41, "spin": "both", "filling": 0.0, "share_on_the_near_atoms": 0.61, "largest_shares": {"In23": 0.13, "In24": 0.11, "In40": 0.07, "In39": 0.07}}, {"eV": 1.56, "spin": "both", "filling": 0.0, "share_on_the_near_atoms": 0.6, "largest_shares": {"In39": 0.12, "In40": 0.11, "In24": 0.09, "In23": 0.05}}, {"eV": 2.15, "spin": "both", "filling": 0.0, "share_on_the_near_atoms": 0.67, "largest_shares": {"In40": 0.2, "In39": 0.16, "P30": 0.05, "P28": 0.05}}], "included_correction_for_periodic_images_eV": 0.05, "near_atoms_angstrom": {"In24": [1.13, 1.14, -1.55], "In23": [-1.04, -1.13, -1.66], "In40": [1.77, -1.66, 1.87], "In39": [-1.72, 1.82, 1.89], "P26": [-2.67, -2.62, 0.0], "P32": [2.77, 2.76, 0.03], "P15": [-0.1, 3.03, -2.8], "P30": [2.99, -2.86, 0.07], "P12": [-2.96, 0.07, -3.0], "P16": [3.01, -0.03, -3.0], "P28": [-2.97, 3.03, 0.11], "P45": [-0.01, -2.89, 3.12], "P44": [-2.95, 0.04, 3.14], "P47": [0.1, 3.01, 3.1], "P13": [0.17, -2.99, -3.12], "P48": [3.01, 0.1, 3.11], "In22": [1.38, -4.31, -1.3]}}, "change of HSE06's formation energy in a cell of twice the area, eV": -0.04, "higher_forms_without_the_electronic_search": {"HSE06": [{"eV_higher": 0.04, "net_spin_moment_mu_B": 0, "broken_bonds_angstrom": {"In6–O171": 2.75}}], "r²SCAN": [{"eV_higher": 0.1, "net_spin_moment_mu_B": 0}]}}, {"charge": "0", "formation_energy_eV": {"HSE06": 2.98, "HISS": 3.37, "r²SCAN": 2.9}, "in_HSE06": {"net_spin_moment_mu_B": 1, "atoms": [{"atom": "In24", "bonds_angstrom": {"P15": 2.584, "P16": 2.663, "P32": 2.804, "In23": 3.169}, "bond_angles_degrees": [96.6, 97.9, 98.5, 99.9, 112.4, 150.2], "iao_charge": 0.21, "iao_charge_in_the_clean_stack": 0.35}, {"atom": "In40", "bonds_angstrom": {"P48": 2.527, "P45": 2.552, "P30": 2.567}, "bond_angles_degrees": [108.4, 108.8, 112.0], "iao_charge": 0.27, "iao_charge_in_the_clean_stack": 0.32}, {"atom": "In39", "bonds_angstrom": {"P47": 2.54, "P44": 2.554, "P28": 2.592}, "bond_angles_degrees": [105.6, 108.7, 111.1], "iao_charge": 0.25, "iao_charge_in_the_clean_stack": 0.33}, {"atom": "In23", "bonds_angstrom": {"P12": 2.625, "P13": 2.657, "P26": 2.747, "In24": 3.169}, "bond_angles_degrees": [98.0, 100.9, 101.9, 103.8, 114.2, 138.1], "iao_charge": 0.21, "iao_charge_in_the_clean_stack": 0.35}], "distances_across_the_defect_angstrom": {"In24–In23": 3.17, "In40–In39": 3.97, "In24–In39": 4.03, "In24–In40": 4.03, "In40–In23": 4.24, "In39–In23": 4.3}, "new_bonds_angstrom": {"In23–In24": 3.17}, "largest_move_of_a_host_atom_angstrom": {"within 5 Å": 0.53, "beyond": 0.16}, "hirshfeld_spins": {"In39": 0.22, "In40": 0.16, "In23": 0.1, "P47": 0.05}, "hyperfine_couplings_MHz": [{"atom": "In23", "isotope": "In-115", "isotropic": 1293.5, "principal_values": [1265.1, 1272.5, 1343.0]}, {"atom": "In39", "isotope": "In-115", "isotropic": 1179.1, "principal_values": [1110.9, 1117.7, 1308.6]}, {"atom": "In40", "isotope": "In-115", "isotropic": 707.2, "principal_values": [658.3, 664.5, 798.9]}, {"atom": "P47", "isotope": "P-31", "isotropic": 78.6, "principal_values": [60.1, 61.9, 113.8]}], "localised_orbitals": [{"eV": -0.42, "spin": "down", "filling": 1.0, "share_on_the_near_atoms": 0.49, "largest_shares": {"In24": 0.08, "P15": 0.08, "In23": 0.07, "P25": 0.04}}, {"eV": 0.57, "spin": "up", "filling": 1.0, "share_on_the_near_atoms": 0.75, "largest_shares": {"In39": 0.17, "In40": 0.12, "In23": 0.1, "In24": 0.06}}, {"eV": 1.21, "spin": "down", "filling": 0.0, "share_on_the_near_atoms": 0.72, "largest_shares": {"In39": 0.16, "In40": 0.15, "In23": 0.09, "In24": 0.05}}, {"eV": 1.58, "spin": "up", "filling": 0.0, "share_on_the_near_atoms": 0.56, "largest_shares": {"In24": 0.17, "In23": 0.11, "In17": 0.06, "P32": 0.05}}, {"eV": 1.62, "spin": "down", "filling": 0.0, "share_on_the_near_atoms": 0.55, "largest_shares": {"In24": 0.16, "In23": 0.1, "In17": 0.05, "In18": 0.05}}], "included_correction_for_periodic_images_eV": 0.0, "near_atoms_angstrom": {"In24": [1.11, 1.11, -1.5], "In23": [-1.08, -1.17, -1.7], "In40": [1.47, -1.32, 1.68], "In39": [-1.34, 1.48, 1.67], "P26": [-2.67, -2.63, -0.01], "P32": [2.77, 2.77, 0.04], "P30": [2.91, -2.76, 0.13], "P15": [-0.11, 3.01, -2.76], "P28": [-2.88, 2.95, 0.19], "P45": [0.0, -2.86, 3.1], "P16": [3.01, -0.03, -2.99], "P12": [-2.99, 0.08, -3.0], "P44": [-2.91, 0.07, 3.11], "P48": [3.0, 0.1, 3.1], "P47": [0.1, 3.01, 3.11], "P13": [0.18, -3.02, -3.14], "In22": [1.4, -4.29, -1.26]}}, "change of HSE06's formation energy in a cell of twice the area, eV": -0.02}, {"charge": "−1", "formation_energy_eV": {"HSE06": 3.7, "HISS": 4.35, "r²SCAN": 3.36}, "in_HSE06": {"net_spin_moment_mu_B": 0, "atoms": [{"atom": "In24", "bonds_angstrom": {"P15": 2.58, "P16": 2.64, "P32": 2.883, "In23": 3.053}, "bond_angles_degrees": [95.0, 96.8, 100.5, 102.5, 116.1, 146.8], "iao_charge": 0.23, "iao_charge_in_the_clean_stack": 0.35}, {"atom": "In40", "bonds_angstrom": {"P48": 2.575, "P45": 2.599, "P30": 2.717, "In39": 3.146}, "bond_angles_degrees": [97.3, 98.6, 100.5, 101.3, 107.2, 147.9], "iao_charge": 0.18, "iao_charge_in_the_clean_stack": 0.32}, {"atom": "In39", "bonds_angstrom": {"P47": 2.579, "P44": 2.593, "P28": 2.745, "In40": 3.146}, "bond_angles_degrees": [96.5, 98.5, 100.1, 101.2, 107.3, 149.1], "iao_charge": 0.18, "iao_charge_in_the_clean_stack": 0.33}, {"atom": "In23", "bonds_angstrom": {"P12": 2.631, "P13": 2.662, "P26": 2.807, "In24": 3.053}, "bond_angles_degrees": [96.3, 101.8, 102.0, 103.1, 114.9, 138.9], "iao_charge": 0.2, "iao_charge_in_the_clean_stack": 0.35}], "distances_across_the_defect_angstrom": {"In24–In23": 3.05, "In40–In39": 3.15, "In24–In40": 3.93, "In24–In39": 3.95, "In40–In23": 4.06, "In39–In23": 4.13}, "new_bonds_angstrom": {"In23–In24": 3.05, "In39–In40": 3.15}, "largest_move_of_a_host_atom_angstrom": {"within 5 Å": 0.57, "beyond": 0.13}, "localised_orbitals": [{"eV": 0.4, "spin": "both", "filling": 1.0, "share_on_the_near_atoms": 0.73, "largest_shares": {"In39": 0.1, "In23": 0.1, "In40": 0.1, "In24": 0.08}}, {"eV": 1.8, "spin": "both", "filling": 0.0, "share_on_the_near_atoms": 0.53, "largest_shares": {"In24": 0.15, "In23": 0.11, "In17": 0.06, "In18": 0.05}}, {"eV": 2.28, "spin": "both", "filling": 0.0, "share_on_the_near_atoms": 0.68, "largest_shares": {"In39": 0.17, "In40": 0.17, "P28": 0.07, "P30": 0.07}}], "included_correction_for_periodic_images_eV": 0.05, "near_atoms_angstrom": {"In40": [1.15, -1.02, 1.66], "In24": [1.08, 1.1, -1.65], "In39": [-1.07, 1.2, 1.66], "In23": [-1.03, -1.1, -1.77], "P26": [-2.64, -2.59, -0.01], "P30": [2.79, -2.63, 0.21], "P32": [2.75, 2.76, 0.02], "P28": [-2.77, 2.85, 0.25], "P15": [-0.11, 3.08, -2.81], "P45": [0.01, -2.84, 3.12], "P44": [-2.9, 0.09, 3.12], "P12": [-3.01, 0.1, -3.02], "P16": [3.04, -0.03, -3.02], "P48": [2.98, 0.09, 3.1], "P47": [0.08, 3.0, 3.11], "P13": [0.18, -3.02, -3.16], "In22": [1.4, -4.23, -1.22]}}, "change of HSE06's formation energy in a cell of twice the area, eV": -0.04, "higher_forms_without_the_electronic_search": {"r²SCAN": [{"eV_higher": 0.19, "net_spin_moment_mu_B": 0, "new_bonds_angstrom": {"In24–H110": 1.92, "In39–In40": 3.05}}, {"eV_higher": 0.59, "net_spin_moment_mu_B": 0, "new_bonds_angstrom": {"In23–In39": 3.25, "In24–In40": 3.09}, "broken_bonds_angstrom": {"In6–O171": 2.82, "P13–In23": 3.03}}]}}, {"charge": "−2", "formation_energy_eV": {"HSE06": 5.36, "HISS": 6.32, "r²SCAN": 4.71}, "in_HSE06": {"net_spin_moment_mu_B": 1, "atoms": [{"atom": "In24", "bonds_angstrom": {"P15": 2.644, "P16": 2.707, "P32": 2.815, "In23": 3.083}, "bond_angles_degrees": [94.5, 98.0, 99.0, 99.7, 109.1, 152.7], "iao_charge": 0.11, "iao_charge_in_the_clean_stack": 0.35}, {"atom": "In40", "bonds_angstrom": {"P48": 2.596, "P45": 2.633, "P30": 2.733, "In39": 3.113}, "bond_angles_degrees": [96.6, 97.3, 100.1, 102.1, 104.6, 150.3], "iao_charge": 0.18, "iao_charge_in_the_clean_stack": 0.32}, {"atom": "In39", "bonds_angstrom": {"P47": 2.594, "P44": 2.6, "P28": 2.743, "In40": 3.113}, "bond_angles_degrees": [96.7, 98.4, 99.9, 102.3, 107.1, 148.3], "iao_charge": 0.18, "iao_charge_in_the_clean_stack": 0.33}, {"atom": "In23", "bonds_angstrom": {"P12": 2.678, "P13": 2.722, "P26": 2.779, "In24": 3.083}, "bond_angles_degrees": [96.7, 102.3, 103.0, 103.8, 110.3, 139.2], "iao_charge": 0.13, "iao_charge_in_the_clean_stack": 0.35}], "distances_across_the_defect_angstrom": {"In24–In23": 3.08, "In40–In39": 3.11, "In24–In40": 3.63, "In24–In39": 3.79, "In40–In23": 3.89, "In39–In23": 4.02}, "new_bonds_angstrom": {"In23–In24": 3.08, "In39–In40": 3.11}, "largest_move_of_a_host_atom_angstrom": {"within 5 Å": 0.57, "beyond": 0.23}, "hirshfeld_spins": {"In24": 0.19, "In23": 0.12, "In17": 0.06, "P32": 0.05}, "hyperfine_couplings_MHz": [{"atom": "In24", "isotope": "In-115", "isotropic": 3568.0, "principal_values": [3527.6, 3541.4, 3634.9]}, {"atom": "In23", "isotope": "In-115", "isotropic": 2525.0, "principal_values": [2503.0, 2514.9, 2557.2]}, {"atom": "In17", "isotope": "In-115", "isotropic": 806.2, "principal_values": [789.9, 796.0, 832.8]}, {"atom": "In18", "isotope": "In-115", "isotropic": 697.8, "principal_values": [686.3, 690.7, 716.4]}], "localised_orbitals": [{"eV": 0.62, "spin": "up", "filling": 1.0, "share_on_the_near_atoms": 0.73, "largest_shares": {"In23": 0.12, "In39": 0.1, "In40": 0.09, "In24": 0.08}}, {"eV": 0.7, "spin": "down", "filling": 1.0, "share_on_the_near_atoms": 0.74, "largest_shares": {"In23": 0.13, "In39": 0.09, "In24": 0.09, "In40": 0.09}}, {"eV": 1.54, "spin": "up", "filling": 1.0, "share_on_the_near_atoms": 0.6, "largest_shares": {"In24": 0.17, "In23": 0.12, "P32": 0.06, "In17": 0.06}}, {"eV": 2.02, "spin": "down", "filling": 0.0, "share_on_the_near_atoms": 0.51, "largest_shares": {"In24": 0.14, "In23": 0.1, "In17": 0.05, "P32": 0.04}}, {"eV": 2.34, "spin": "up", "filling": 0.0, "share_on_the_near_atoms": 0.57, "largest_shares": {"In39": 0.14, "In40": 0.13, "P30": 0.06, "P28": 0.06}}, {"eV": 2.39, "spin": "down", "filling": 0.0, "share_on_the_near_atoms": 0.54, "largest_shares": {"In39": 0.13, "In40": 0.12, "P30": 0.06, "P28": 0.05}}], "included_correction_for_periodic_images_eV": 0.19, "near_atoms_angstrom": {"In24": [1.12, 1.07, -1.42], "In40": [1.12, -0.97, 1.58], "In23": [-1.05, -1.11, -1.64], "In39": [-1.11, 1.2, 1.64], "P26": [-2.69, -2.62, 0.01], "P30": [2.78, -2.63, 0.18], "P32": [2.78, 2.81, 0.05], "P28": [-2.8, 2.85, 0.25], "P15": [-0.11, 3.02, -2.72], "P45": [0.01, -2.81, 3.1], "P16": [3.02, 0.0, -3.02], "P48": [2.96, 0.09, 3.08], "P12": [-3.01, 0.08, -3.03], "P44": [-2.93, 0.09, 3.13], "P47": [0.06, 3.0, 3.1], "P13": [0.15, -3.01, -3.17], "In22": [1.39, -4.24, -1.25]}}, "change of HSE06's formation energy in a cell of twice the area, eV": 0.08, "higher_forms_without_the_electronic_search": {"r²SCAN": [{"eV_higher": 0.66, "net_spin_moment_mu_B": 1, "new_bonds_angstrom": {"In24–H110": 1.93, "In39–In40": 3.14}}]}}], "to_add_to_HSE06's_formation_energies_eV": {"with P from InP that is in equilibrium with the element In": -0.67}, "HSE06's levels beyond that range, without the electronic search, eV": {"−2/−3": 1.76}, "charges_tried_and_not_held": {"HSE06": {"+2": "the charge or a change of bonds went elsewhere in the stack"}, "r²SCAN": {"+3": "the charge or a change of bonds went elsewhere in the stack", "+2": "the charge or a change of bonds went elsewhere in the stack"}}, "agreement_of_the_functionals": {"formation_energies_of_one_sign": "4 of 4"}, "run_times": ["r²SCAN relaxation in our DFT code, 25 runs (220 to 221 atoms): 172 to 3,125 s each on 16 vCPUs (AMD EPYC, AMD EPYC 9755, Intel Xeon, Intel Xeon 6975P-C, Intel Xeon Platinum 8259CL).", "search of the defect's forms with the learned potential PET-MAD, 2 runs (220 atoms): 194 to 363 s each on 16 vCPUs (AMD EPYC).", "r²SCAN single point with a search for lower states in our DFT code (221 atoms): 195 s on 32 vCPUs (AMD EPYC).", "r²SCAN rough single points on the proposed forms in our DFT code, 3 runs (220 atoms): 126 to 232 s each on 16 vCPUs (AMD EPYC, Intel Xeon).", "relaxations with a learned potential, and not DFT, 10 runs (220 atoms): 4 to 20 s each on one shared H100.", "r²SCAN relaxation in our DFT code, 22 runs (220 to 221 atoms): 13 to 39 s each on one H100.", "r²SCAN single point with a search for lower states in our DFT code, 5 runs (220 atoms): 17 to 28 s each on one H100.", "HSE06 relaxation in our DFT code (221 atoms): 416 s on 32 vCPUs (AMD EPYC).", "HSE06 single point with a search for lower states in our DFT code (221 atoms): 71 s on one H200.", "HSE06 relaxation in our DFT code, 14 runs (220 to 442 atoms): 21 to 179 s each on one H100.", "HSE06 single point with a search for lower states in our DFT code, 10 runs (220 atoms): 58 to 77 s each on one H100.", "HISS single point with a search for lower states in our DFT code, 4 runs (220 atoms): 77 to 92 s each on one H100.", "HISS single point with a search for lower states in our DFT code (221 atoms): 102 s on one H200.", "TASK single point with a search for lower states in our DFT code, 4 runs (220 atoms): 19 to 29 s each on one H100.", "TASK single point with a search for lower states in our DFT code (221 atoms): 180 s on 32 vCPUs (AMD EPYC)."]}